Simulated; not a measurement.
{"formula": "NiCl2", "space_group": "R-3m", "property": "dielectric response", "method": {"name": "r²SCAN+U+rVV10 (U = 2.4 eV on Ni) finite displacements for the vibrations and the Born charges, by forces and Berry phases, and HSE06 perturbation theory for the electronic permittivity, at 0 K, in its magnetic order", "program": "dft", "known_error": "In our tests of this method on magnetic insulators in which HSE06 gave a value, most of them with a U, the electronic permittivity was typically 5% from the measured one (12 crystals, whose mean errors reached 10%), and the static one typically 7% (15, many measured at room temperature, whose mean errors reached 21%), but no tested crystal was made of layers or chains."}, "notes": ["The indices and the reflectance, at normal incidence, hold well below the gap and above the vibrations, and the polarisability is by Clausius and Mossotti's relation. A single permittivity is a mean over directions, and the single index and the reflectance follow from the mean electronic permittivity. The principal indices are listed lowest first, and the birefringence is their spread.", "Tensors have x along a and y in the plane of a and b, and a Born tensor is that of the atom at its site's listed position, with a row for each direction of the field.", "The listed frequencies are harmonic, at Γ and transverse, with each degenerate set given once. Stability away from Γ wasn't calculated.", "The remaining notes are on the crystal's structure and ground state.", "In our tests on five chlorides and bromides, the gap in r²SCAN with a U was up to 1.5 eV too narrow.", "r²SCAN+U+rVV10 can choose the wrong magnetic order, or give one to a crystal that really has none."], "caution": "Some of these results are doubtful; see the notes after them.", "values": {"static_permittivity": 5.34, "electronic_permittivity": 3.58, "ionic_permittivity": 1.75, "refractive_index": 1.89, "principal_refractive_indices": [1.74, 1.965, 1.965], "birefringence": 0.225, "reflectance_below_the_gap": 0.095, "electronic_polarisability_Å3_per_formula_unit": 6.6, "static_permittivity_tensor": [[6.3, 0, 0], [0, 6.3, 0], [0, 0, 3.42]], "electronic_permittivity_tensor": [[3.86, 0, 0], [0, 3.86, 0], [0, 0, 3.03]], "born_charges_e": [{"site": "Ni", "mean": 1.83, "tensor": [[2.2, 0, 0], [0, 2.2, 0], [0, 0, 1.1]]}, {"site": "Cl", "mean": -0.92, "tensor": [[-1.1, 0, 0], [0, -1.1, 0], [0, 0, -0.55]]}], "infrared_active_frequencies_cm-1": [225, 283], "permittivity_that_each_adds": [1.62, 0.13], "other_optical_frequencies_cm-1": [173, 271], "highest_polar_longitudinal_frequency_cm-1": 301}, "structure": {"cell": {"a": 3.467, "c": 17.229}, "sites": [["Ni", "3a", 0, 0, 0], ["Cl", "6c", 0, 0, 0.2562]], "relaxed_in": "r²SCAN+U+rVV10 (U = 2.4 eV on Ni)", "starting_structure": "a measured one from the Crystallography Open Database"}, "ground_state": {"method": "r²SCAN+U+rVV10", "program": "dft", "energy_above_hull_meV_per_atom": 0, "magnetic_order": "antiferromagnetic"}, "notes_on_the_results": {"notes": ["Those differ slightly, which adds to the error of any difference between the runs, and can by itself fail a check.", "Perturbation theory here doesn't take r²SCAN with spin, so the electronic permittivity is HSE06's, on the same structure. The field's k-mesh was a little too coarse. So HSE06's response is corrected by half of the change that PBEsol+U shows from that mesh to a converged one, since HSE06's electronic permittivity changed by about that share in our tests. Uncorrected, the mean electronic permittivity is 3.56.", "Of the 1.75 that the ions add to the mean permittivity, 1.62 comes from the vibration at 225 cm⁻¹ (kinetic energy 55% Ni and 45% Cl). The polar vibrations' mean frequency, weighted by what each adds and taken over inverse squares, is 228 cm⁻¹.", "The lowest optical vibration's kinetic energy is 100% Cl, and the highest one's 55% Ni and 45% Cl.", "The structure's symmetry forbids piezoelectricity.", "For comparison, the crystal was relaxed again and calculated wholly in PBEsol, with a U of 6.2 eV on Ni, without dispersion forces. Its volume there is 8.3% larger. Its gap on the k-mesh is then 2.91 eV. That gives a mean electronic permittivity of 3.55 and a static one of 5.12, with the lowest vibration at 167 cm⁻¹. That relaxation, and any run in PBEsol with phonons or Berry phases, count in this record's times, but not in its values."]}, "run_times": {"this_property": ["r²SCAN+U+rVV10 finite-difference Γ-point phonons with their ground state (6 atoms, 100 k-points, spin-polarised): 18 s on 16 vCPUs (AMD EPYC).", "r²SCAN+U+rVV10 single point with Berry-phase polarisation (6 atoms, 7×7×7 k-mesh, spin-polarised): 9 s on 4 vCPUs (AMD EPYC).", "r²SCAN+U+rVV10 single point with Berry-phase polarisation, 3 runs (6 atoms, 7×7×7 k-mesh, spin-polarised): 12 to 13 s each on 16 vCPUs (AMD EPYC), summing to 38 s.", "HSE06 single point (6 atoms, 25 k-points, spin-polarised): 6 s on 16 vCPUs (AMD EPYC).", "HSE06 DFPT permittivity and Born charges with their ground state (6 atoms, 25 k-points, spin-polarised): 6.0 min on 16 vCPUs (AMD EPYC).", "PBEsol+U single point, 2 runs (6 atoms, spin-polarised): 5 s (100 k-points) and 8 s (432 k-points) on 4 vCPUs (AMD EPYC).", "PBEsol+U single point with band energies, 6 runs (6 atoms, spin-polarised): from 9 s (432 k-points, bands at 37 k-points) to 14 s (432 k-points, bands at 61 k-points) on 4 vCPUs (AMD EPYC), summing to 67 s.", "PBEsol+U DFPT permittivity and Born charges with their ground state (6 atoms, 25 k-points, spin-polarised): 31 s on 4 vCPUs (AMD EPYC).", "PBEsol+U DFPT permittivity and Born charges with their ground state (6 atoms, 128 k-points, further k-points of its own for the field's response, spin-polarised): 30 s on 4 vCPUs (AMD EPYC).", "PBEsol+U relaxation, 3 runs (6 atoms, spin-polarised): from 7 s (100 k-points, 2 steps) to 13 s (100 k-points, 9 steps) on 4 vCPUs (AMD EPYC), summing to 29 s.", "PBEsol+U DFPT Γ-point phonons, permittivity and Born charges with their ground state (6 atoms, 128 k-points, further k-points of its own for the field's response, spin-polarised): 19 s on 16 vCPUs (AMD EPYC).", "Together these used 2.2 vCPU-hours."]}}